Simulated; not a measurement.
{"formula": "Y3Mg3AgZn2", "space_group": "P-62m", "property": "Bader charges", "method": {"name": "r²SCAN, with Bader's analysis of the density", "program": "our DFT code", "known_error": "In our tests on over 100 crystals, our DFT code's and VASP's mean charges of an element differed by 0.01 e in the median, and by about 0.3 e at most, in perchlorates, where our DFT code's match a calculation with all the electrons."}, "notes": ["A Bader charge is not an oxidation state: in a salt it's usually smaller, and in an alloy it also counts how the atoms share the space.", "Our own script averages the atoms' charges, and gives any maximum of the density on a bond between two like atoms of a non-metal or metalloid to those atoms.", "Electrons between the atoms, as in an electride, count as an atom's unless the density has a maximum there."], "values": {"mean_charges_e": {"Y": 1.5, "Mg": 1.23, "Ag": -3.1, "Zn": -2.54}, "mean_basin_volumes_Å3": {"Y": 18.9, "Mg": 9.5, "Ag": 44.5, "Zn": 38.4}}, "structure": {"cell": {"a": 7.586, "c": 4.143}, "sites": [["Y", "3f", 0.4145, 0, 0], ["Mg", "3g", 0.7525, 0, 0.5], ["Ag", "1a", 0, 0, 0], ["Zn", "2d", "1/3", "2/3", 0.5]], "relaxed_in": "r²SCAN", "starting_structure": "a calculated one from the Open Quantum Materials Database"}, "ground_state": {"method": "r²SCAN", "program": "our DFT code", "energy_above_hull_meV_per_atom": 0, "magnetic_order": "none"}, "run_times": {"this_property": ["Our DFT code, r²SCAN single point with Bader charges (9 atoms, 588 k-points): 33 s on 4 vCPUs (AMD EPYC)."]}}